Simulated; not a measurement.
{"formula": "CsSrBr3", "space_group": "Pnma", "property": "electric field gradients and quadrupole couplings", "method": {"name": "r²SCAN+rVV10", "program": "dft", "known_error": "In our tests on 74 crystals, 83 quadrupole couplings of various elements lay typically 10% from the measured ones, and within 25% four times in five, though small ones can be far off."}, "notes": ["The gradients are for atoms at rest. Vzz is the tensor's principal value of largest size. A coupling is the size of eQVzz/h, for the isotope's tabulated quadrupole moment Q (Stone, IAEA, INDC(NDS)-0833, 2021). A site's number counts its element's sites in the structure's order.", "The remaining notes are on the crystal's structure and ground state.", "The gap of a halide in r²SCAN+rVV10 is typically 25 to 35% too narrow, by our tests."], "caution": "Some of these results are doubtful; see the notes after them.", "structure": {"cell": {"a": 8.429, "b": 11.752, "c": 8.038}, "sites": [["Cs", "4c", 0.0648, 0.25, 0.48], ["Sr", "4a", 0, 0, 0], ["Br", "4c", 0.4888, 0.25, 0.5743], ["Br", "8d", 0.1987, 0.5384, 0.6941]], "relaxed_in": "r²SCAN+rVV10", "starting_structure": "a calculated one from the Materials Project"}, "values": {"sites": {"Cs": {"Vzz_1e21_V_per_m2": 2.24, "asymmetry": 0.84, "isotope": "133Cs", "quadrupole_coupling_size_MHz": 0.186, "highest_NQR_line_MHz": 0.037}, "Sr": {"Vzz_1e21_V_per_m2": 0.55, "asymmetry": 0.81, "isotope": "87Sr", "quadrupole_coupling_size_MHz": 4.08, "highest_NQR_line_MHz": 0.643}, "Br1": {"Vzz_1e21_V_per_m2": 5.84, "asymmetry": 0.33, "Vzz_axis": "along b (towards a neighbouring Sr)", "isotope": "79Br", "quadrupole_coupling_size_MHz": 43.6, "highest_NQR_line_MHz": 22.2}, "Br2": {"Vzz_1e21_V_per_m2": 5.78, "asymmetry": 0.34, "Vzz_axis": "towards a neighbouring Sr", "isotope": "79Br", "quadrupole_coupling_size_MHz": 43.1, "highest_NQR_line_MHz": 22.0}}}, "ground_state": {"method": "r²SCAN+rVV10", "program": "dft", "energy_above_hull_meV_per_atom": 19, "magnetic_order": "none"}, "notes_on_the_results": {"notes": ["By Löwdin's projections, Br1's p orbital along the axis of Vzz holds 1.79 electrons, and the two across it 1.83 each on average; Br2's p orbital along the axis of Vzz holds 1.79 electrons, and the two across it 1.83 each on average. These counts move charge from anions to cations, so they compare only between sites with like neighbours, and to about 0.03 electron. In our tests an imbalance of under 0.2 electron followed the gradient poorly.", "Where the asymmetry is near 1, Vzz's sign and axis say little."]}, "run_times": {"this_property": ["r²SCAN+rVV10 single point with electric field gradients (20 atoms, 72 k-points): 14 s on 16 vCPUs (AMD EPYC).", "r²SCAN+rVV10 single point (20 atoms, 72 k-points): 28 s on 16 vCPUs (Intel Xeon).", "Together these used 11 vCPU-minutes."]}}